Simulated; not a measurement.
{"material": "amorphous SiO₂/largely crystalline HfO₂ with an oxide layer of W, at 3.6×10¹⁴ cations/cm²", "family": "thinner and thicker dipole layers between amorphous silica and largely crystalline hafnia", "design": {"dopant": "W", "codopant": null, "share": 50, "cations": 4}, "added_cations_1e14_per_cm2": {"W": 3.63}, "method": "Learned potentials made this structure. NEP89 quenched the two films, and PET-MAD relaxed them, and then, with every mass set to 25 u, melted the middle of the stack at 5000 K, held it at 3200 K for 4.5 ps, cooled it to 1400 K in 9 ps and then to 100 K, and relaxed it. r²SCAN at 500 eV (PAW, Γ point, dipole correction) then relaxed it for up to 12 steps, towards 0.12 eV/Å. Atoms tagged 0 stayed where the potentials put them, and those tagged 2 moved as one body. The undoped stacks' and crystalline oxides' values were calculated beforehand in the DFT code, with the same PAW files. A threshold shift is the vacuum step of a blank, which is the same stack with a layer of HfO₂, less this stack's. The blank's layer has as many cations as this one. What HSE06 adds to the blank is taken from a blank with eight. No cell was tested for whether bonds still join the silica to the hafnia.", "check_against_measurements": "At this dose the method failed its check. With La, Al and Y, mean shifts from the blank were 0.165 V off, where predicting no shift gives 0.166, though the three came out in the measured order. From the stack with no layer, which wasn't the check's zero, they were 0.05 V off. The measured values were interpolated or scaled from other doses, and the other elements and quantities are unchecked at this one. No measured shift was compared for W.", "limits": "There is no silicon channel, gate metal or fixed charge, and the layer was put at the interface by hand. The potentials have no explicit long-range electrostatics. PET-MAD's energies favour large dipoles more than r²SCAN's do, so it probably exaggerates differences between layers. The slab's free faces can set its gap. The melt's height is fixed by an assumed volume for each oxide, which the added thickness mostly repeats.", "note": "This is one small glass. Its step scatters from glass to glass by 0.6 to 1.2 V, depending on the layer, so only the mean of many is a prediction. A state's shares are as the DFT code divides it among the atoms, and another division would give other shares.", "zero_of_the_shifts": "The blank only adds HfO₂ to HfO₂, which should shift nothing, yet its vacuum step lies 0.21 ± 0.05 V from that of the stack with no layer, for an unknown cause. So the zero of these shifts is unsure by about that much, and those from the blank were mostly more negative than the measured ones. This layer's mean shift is negative from the blank and positive from the stack with no layer, so the calculation doesn't show which way it moves a threshold.", "threshold_shift_of_all_cells_V": {"mean": -0.189, "standard_error": 0.075, "cells": 126, "mean_from_the_stack_with_no_layer": 0.023}, "r2SCAN": {"vacuum_step_hafnia_less_silica_eV": -0.241, "slab_gap_eV": 2.19, "highest_filled_state_shares": {"O": 0.96, "Si": 0.0, "Hf": 0.04, "W": 0.0}, "lowest_empty_state_shares": {"O": 0.4, "Si": 0.01, "Hf": 0.05, "W": 0.54}, "threshold_shift_V": -1.551, "largest_force_left_eV_per_angstrom": 0.092, "dopants": {"W": {"effective_coordination_number": 4.4, "oxygen_bond_angstrom": 1.822, "share_of_its_oxygens_on_Si": 0.17, "share_of_its_oxygens_on_Hf": 0.72}}, "Si_O_Si_bridges": 44, "oxygens_on_one_Si": 8, "O_O_bonds": 0}, "structure_from_the_learned_potentials": {"cell_angstrom": [10.5, 10.5, 29.0], "elements": "O Si O O O O O O O O O O O Si Si Si O O Si Si O O O O Si Si O Si Si O Si O Si O O O O Si O Si Si O O O Si O O O O O Si O O O O O O O Si O Si O Si O O Si Si Si Si O O O O Hf O O O Hf O O O Hf O O Hf O O Hf Hf O O Hf O O O O Hf O O O O Hf Hf O Hf O Hf Hf O Hf O O O Hf O O Hf O O Hf O O O Hf Hf O Hf O O O O Hf Hf O O Hf O O O O O Hf O O O O O O O W W W W O O O O O O O", "tags": "1001100011101111001100100000111001101100011111010110100111100001110011001211212221112211222111111221212222212112122211212211211122122112211122211111111111111111", "positions_angstrom": [[7.135, 9.57, 12.115], [8.002, 7.991, 6.228], [7.133, 3.147, 7.599], [8.047, 6.408, 9.513], [0.533, 7.366, 13.365], [8.863, 3.274, 5.692], [6.727, 7.056, 5.842], [1.797, 2.548, 8.678], [8.505, 7.47, 12.493], [2.095, 5.295, 13.836], [1.674, 6.311, 11.221], [3.029, 1.208, 6.764], [1.113, 1.334, 13.364], [6.435, 0.093, 13.173], [10.069, 3.958, 11.597], [1.876, 6.568, 12.816], [7.755, 9.486, 5.567], [6.931, 1.698, 5.343], [5.149, 4.94, 11.608], [3.616, 10.394, 12.106], [6.109, 5.636, 7.975], [7.339, 0.576, 7.703], [10.397, 3.939, 10.015], [2.779, 5.827, 8.58], [5.842, 5.8, 6.388], [6.678, 1.872, 8.47], [9.803, 2.257, 8.147], [6.895, 0.259, 6.144], [4.503, 8.82, 9.601], [8.884, 6.205, 14.729], [9.532, 6.575, 13.32], [10.271, 7.116, 8.36], [10.006, 3.238, 6.829], [2.998, 1.353, 11.566], [6.013, 3.606, 11.502], [5.298, 10.439, 6.146], [5.947, 6.054, 10.788], [7.22, 2.549, 11.484], [10.113, 4.796, 7.275], [2.876, 5.554, 6.98], [8.895, 7.682, 9.018], [7.182, 1.903, 9.997], [8.71, 3.113, 11.797], [4.476, 9.822, 10.862], [8.615, 8.943, 11.831], [1.079, 3.339, 12.104], [8.03, 8.326, 7.813], [3.725, 4.94, 10.837], [1.516, 6.285, 6.395], [4.798, 0.025, 13.236], [1.445, 1.71, 11.82], [4.183, 9.732, 8.312], [6.905, 1.546, 12.682], [0.881, 2.665, 6.18], [4.234, 6.1, 6.257], [9.012, 8.745, 10.25], [3.316, 7.277, 13.142], [3.459, 7.682, 10.059], [2.901, 6.177, 10.139], [3.01, 3.944, 6.787], [10.464, 6.344, 6.936], [6.355, 4.455, 5.572], [4.367, 0.51, 7.35], [4.935, 5.264, 13.186], [0.463, 1.4, 10.558], [6.445, 6.508, 9.329], [2.219, 2.569, 7.098], [7.271, 3.165, 5.987], [0.338, 2.513, 9.354], [5.87, 8.03, 9.236], [9.401, 7.14, 5.93], [5.075, 1.674, 8.252], [1.919, 9.581, 18.069], [9.17, 10.047, 23.23], [6.3, 9.794, 18.454], [4.098, 5.081, 15.829], [5.67, 8.584, 21.836], [9.169, 6.164, 19.512], [2.17, 0.806, 21.65], [2.171, 3.332, 21.838], [7.421, 0.84, 23.605], [5.553, 1.079, 19.505], [2.294, 9.63, 12.644], [10.163, 3.466, 14.382], [7.419, 7.465, 22.126], [3.919, 6.091, 23.597], [3.334, 7.706, 15.68], [1.751, 3.368, 14.227], [2.171, 10.049, 23.231], [3.921, 8.899, 23.657], [9.168, 0.801, 21.646], [3.309, 1.236, 16.042], [7.409, 8.523, 16.502], [0.428, 8.536, 15.689], [2.731, 1.644, 17.892], [7.427, 7.425, 19.976], [0.733, 9.87, 13.943], [3.921, 0.841, 23.601], [2.171, 8.582, 21.839], [0.481, 4.84, 19.213], [5.671, 6.058, 21.644], [1.264, 3.217, 18.299], [3.92, 2.216, 22.13], [9.17, 3.327, 21.841], [5.67, 4.8, 23.226], [7.417, 3.651, 23.656], [3.919, 7.467, 22.128], [4.913, 4.781, 17.662], [7.419, 8.899, 23.653], [5.581, 8.068, 19.404], [4.215, 9.922, 19.675], [0.422, 3.648, 23.656], [5.591, 2.859, 18.152], [5.671, 10.05, 23.23], [9.172, 8.578, 21.838], [0.418, 6.089, 23.606], [7.681, 3.099, 18.18], [0.409, 7.285, 20.019], [9.174, 6.05, 21.645], [2.479, 0.502, 19.586], [2.165, 6.055, 21.647], [3.921, 3.65, 23.656], [1.378, 2.816, 16.14], [7.671, 6.486, 16.282], [0.42, 7.462, 22.131], [5.083, 0.426, 16.502], [2.043, 6.183, 19.531], [5.853, 7.029, 14.925], [0.421, 8.898, 23.657], [7.42, 6.092, 23.597], [5.477, 6.686, 17.973], [2.17, 4.799, 23.229], [7.419, 2.214, 22.131], [9.032, 6.596, 17.603], [9.75, 2.922, 17.512], [0.421, 2.213, 22.13], [5.67, 3.333, 21.835], [0.906, 1.94, 19.741], [9.746, 9.764, 12.635], [6.882, 4.73, 16.915], [5.673, 0.807, 21.649], [9.17, 4.798, 23.23], [0.418, 0.838, 23.601], [2.303, 10.176, 15.454], [3.789, 7.253, 19.989], [3.862, 1.962, 20.082], [1.772, 6.966, 17.616], [8.113, 4.509, 19.375], [3.025, 4.56, 18.526], [6.799, 10.202, 16.6], [1.914, 8.463, 16.652], [9.63, 2.361, 15.692], [4.278, 6.396, 14.565], [9.912, 5.326, 12.37], [7.328, 1.935, 19.857], [10.011, 0.67, 15.246], [6.94, 10.391, 14.71], [7.93, 0.868, 17.251], [3.472, 2.488, 14.554], [7.935, 2.667, 15.584]]}, "structure_after_r2SCAN": {"cell_angstrom": [10.5, 10.5, 29.0], "elements": "O Si O O O O O O O O O O O Si Si Si O O Si Si O O O O Si Si O Si Si O Si O Si O O O O Si O Si Si O O O Si O O O O O Si O O O O O O O Si O Si O Si O O Si Si Si Si O O O O Hf O O O Hf O O O Hf O O Hf O O Hf Hf O O Hf O O O O Hf O O O O Hf Hf O Hf O Hf Hf O Hf O O O Hf O O Hf O O Hf O O O Hf Hf O Hf O O O O Hf Hf O O Hf O O O O O Hf O O O O O O O W W W W O O O O O O O", "tags": "1001100011101111001100100000111001101100011111010110100111100001110011001211212221112211222111111221212222212112122211212211211122122112211122211111111111111111", "positions_angstrom": [[7.112, 9.516, 12.061], [8.002, 7.991, 6.228], [7.133, 3.147, 7.599], [8.053, 6.404, 9.507], [0.523, 7.312, 13.326], [8.863, 3.274, 5.692], [6.727, 7.056, 5.842], [1.797, 2.548, 8.678], [8.508, 7.428, 12.452], [2.079, 5.224, 13.813], [1.67, 6.271, 11.196], [3.029, 1.208, 6.764], [1.131, 1.249, 13.341], [6.421, 0.023, 13.139], [10.067, 3.897, 11.609], [1.866, 6.499, 12.797], [7.755, 9.486, 5.567], [6.931, 1.698, 5.343], [5.143, 4.873, 11.576], [3.609, 10.362, 12.077], [6.109, 5.636, 7.975], [7.339, 0.576, 7.703], [10.39, 3.898, 10.026], [2.779, 5.827, 8.58], [5.842, 5.8, 6.388], [6.678, 1.872, 8.47], [9.803, 2.257, 8.147], [6.895, 0.259, 6.144], [4.51, 8.806, 9.593], [8.85, 6.101, 14.666], [9.518, 6.52, 13.289], [10.271, 7.116, 8.36], [10.006, 3.238, 6.829], [3.001, 1.327, 11.55], [5.986, 3.531, 11.46], [5.298, 10.439, 6.146], [5.96, 5.996, 10.781], [7.212, 2.498, 11.48], [10.113, 4.796, 7.275], [2.876, 5.554, 6.98], [8.895, 7.682, 9.018], [7.203, 1.87, 9.983], [8.693, 3.077, 11.799], [4.491, 9.814, 10.84], [8.605, 8.911, 11.814], [1.074, 3.272, 12.098], [8.03, 8.326, 7.813], [3.726, 4.9, 10.795], [1.516, 6.285, 6.395], [4.783, -0.027, 13.218], [1.44, 1.651, 11.804], [4.183, 9.732, 8.312], [6.899, 1.479, 12.662], [0.881, 2.665, 6.18], [4.234, 6.1, 6.257], [9.018, 8.744, 10.234], [3.306, 7.203, 13.111], [3.474, 7.663, 10.056], [2.909, 6.158, 10.138], [3.01, 3.944, 6.787], [10.464, 6.344, 6.936], [6.355, 4.455, 5.572], [4.367, 0.51, 7.35], [4.91, 5.168, 13.148], [0.462, 1.35, 10.535], [6.45, 6.492, 9.336], [2.219, 2.569, 7.098], [7.271, 3.165, 5.987], [0.339, 2.486, 9.355], [5.879, 8.014, 9.248], [9.401, 7.14, 5.93], [5.075, 1.674, 8.252], [1.812, 9.354, 18.02], [9.184, 9.735, 23.112], [6.366, 9.536, 18.368], [4.09, 4.945, 15.765], [5.683, 8.271, 21.719], [9.177, 5.911, 19.413], [2.183, 0.494, 21.532], [2.184, 3.02, 21.72], [7.434, 0.528, 23.488], [5.55, 0.813, 19.39], [2.289, 9.575, 12.574], [10.174, 3.348, 14.338], [7.432, 7.153, 22.008], [3.932, 5.779, 23.48], [3.323, 7.57, 15.651], [1.78, 3.271, 14.233], [2.184, 9.736, 23.113], [3.935, 8.587, 23.54], [9.182, 0.489, 21.529], [3.374, 1.024, 15.962], [7.534, 8.351, 16.383], [0.368, 8.395, 15.625], [2.717, 1.385, 17.776], [7.441, 7.152, 19.866], [0.732, 9.774, 13.913], [3.934, 0.529, 23.484], [2.184, 8.269, 21.721], [0.478, 4.589, 19.122], [5.684, 5.745, 21.527], [1.272, 2.975, 18.218], [3.933, 1.904, 22.013], [9.183, 3.014, 21.724], [5.684, 4.488, 23.109], [7.43, 3.339, 23.539], [3.932, 7.155, 22.01], [4.934, 4.575, 17.579], [7.432, 8.587, 23.535], [5.601, 7.828, 19.313], [4.215, 9.646, 19.516], [0.435, 3.336, 23.539], [5.566, 2.636, 18.043], [5.684, 9.738, 23.112], [9.185, 8.266, 21.721], [0.431, 5.777, 23.489], [7.66, 2.87, 18.101], [0.428, 7.025, 19.905], [9.187, 5.738, 21.528], [2.466, 0.242, 19.485], [2.178, 5.743, 21.53], [3.934, 3.338, 23.538], [1.353, 2.695, 16.096], [7.631, 6.286, 16.24], [0.433, 7.149, 22.014], [5.087, 0.148, 16.462], [2.051, 5.92, 19.423], [5.839, 6.924, 14.868], [0.434, 8.586, 23.54], [7.433, 5.78, 23.48], [5.584, 6.494, 17.816], [2.183, 4.487, 23.112], [7.432, 1.901, 22.014], [9.033, 6.338, 17.5], [9.724, 2.721, 17.443], [0.434, 1.901, 22.013], [5.683, 3.021, 21.718], [0.913, 1.676, 19.645], [9.733, 9.733, 12.609], [6.863, 4.492, 16.804], [5.686, 0.495, 21.531], [9.184, 4.486, 23.112], [0.431, 0.526, 23.484], [2.296, 10.0, 15.408], [3.822, 6.95, 19.843], [3.866, 1.682, 19.962], [1.705, 6.737, 17.497], [8.073, 4.283, 19.282], [3.024, 4.318, 18.409], [6.843, 9.985, 16.532], [1.839, 8.266, 16.595], [9.616, 2.219, 15.62], [4.259, 6.292, 14.536], [9.924, 5.283, 12.338], [7.317, 1.679, 19.741], [10.029, 0.526, 15.188], [6.945, 10.259, 14.648], [7.944, 0.689, 17.166], [3.481, 2.361, 14.53], [7.921, 2.487, 15.462]]}, "run_times": ["melt and quench of 2 cells with the learned potential PET-MAD, 64 runs (160 atoms): 2,167 to 4,503 s each on 4 vCPUs (AMD EPYC, Intel Xeon).", "r²SCAN relaxation, 128 runs (160 atoms): 120 to 863 s each on 16 vCPUs (AMD EPYC, Intel Xeon).", "HSE06 single point, 4 runs (160 atoms): 440 to 1,287 s each on 16 vCPUs (AMD EPYC, Intel Xeon)."]}